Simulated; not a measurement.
{"formula": "CaLa2Ni4In2", "space_group": "C2/m", "property": "relaxed structure and formation energy", "method": {"name": "r²SCAN", "program": "dft", "known_error": "On alloys and other crystals with few anions or none in our tests, it missed measured formation enthalpies by 0.05 eV per atom and volumes by 1.5% on average. Its competing phases and elements may have used any of our builds. Put on one zero, their energies agreed within 0.13 meV per atom in nine of ten, but about one magnetic run in fifty ended in another state."}, "notes": ["A learned potential took the relaxation's first steps, and DFT finished it. No distortion of lower symmetry was looked for, except any that an order of spins or orbitals brings, so the crystal may be unstable against one.", "The hull is built from a list of measured and predicted phases of these elements, in the same method. Most of those were relaxed by a learned potential and then loosely by DFT, which in a few left the potential's cell as it was.", "In our tests the cohesive energies of 22 transition metals missed by 0.4 eV per atom on average, and a compound carries its elements' errors in proportion.", "The states at the Fermi level are averaged over about 0.1 eV.", "A label such as Ni1 counts that element's sites, in the structure's order.", "Our list of phases has no other structure of this formula, so none was compared."], "structure": {"cell": {"a": 10.415, "b": 4.355, "c": 8.462, "beta": 96.27}, "sites": [["Ca", "2a", 0, 0, 0], ["La", "4i", 0.375, 0, 0.623], ["Ni", "4i", 0.0801, 0, 0.6232], ["Ni", "4i", 0.2569, 0, 0.915], ["In", "4i", 0.325, 0, 0.2141]], "relaxed_in": "r²SCAN", "before_relaxation": {"source": "a calculated one from the Open Quantum Materials Database", "space_group": "C2/m", "cell": {"a": 10.345, "b": 4.382, "c": 8.533, "beta": 96.11}, "sites": [["Ca", "2a", 0, 0, 0], ["La", "4i", 0.3755, 0, 0.622], ["Ni", "4i", 0.0807, 0, 0.6228], ["Ni", "4i", 0.2611, 0, 0.915], ["In", "4i", 0.3223, 0, 0.2165]]}}, "values": {"formation_energy_eV_per_atom": -0.336, "energy_above_hull_meV_per_atom": 93, "cohesive_energy_eV_per_atom": 4.04, "band_gap_eV": 0.0, "states_at_fermi_level_per_eV_per_atom": 0.69, "unenhanced_sommerfeld_coefficient_mJ_per_K2_per_mol_of_atoms": 1.63, "density_g_per_cm3": 6.81, "volume_Å3_per_atom": 21.19, "magnetic_order": "none", "dimensions_of_bonding": 3, "is_polar": false, "nearest_neighbours_Å": {"Ni–Ni": 2.52, "Ni–In": 2.54, "Ca–Ni": 2.85, "La–Ni": 2.88}, "neighbours": {"Ca": "8 Ni (2 at 2.85, 4 at 3.36 and 2 at 3.38 Å, the nearest two 180° apart) and 6 In (4 at 3.47 and 2 at 3.66 Å)", "La": "6 Ni at 2.88 to 3.08 Å, 4 In (1 at 3.27, 2 at 3.41 and 1 at 3.44 Å) and 3 La (1 at 3.51 and 2 at 3.83 Å)", "Ni1": "2 Ni at 2.52 and 2.92 Å, 2 In at 2.70 Å, 5 La (2 at 3.05, 1 at 3.07 and 2 at 3.08 Å) and 1 Ca at 3.38 Å", "Ni2": "3 In (2 at 2.54 and 1 at 2.55 Å), 3 Ni (2 at 2.62 and 1 at 2.92 Å), 3 Ca (1 at 2.85 and 2 at 3.36 Å) and 1 La at 2.88 Å", "In": "5 Ni (2 at 2.54, 1 at 2.55 and 2 at 2.70 Å), 4 La (1 at 3.27, 2 at 3.41 and 1 at 3.44 Å) and 3 Ca (2 at 3.47 and 1 at 3.66 Å) [distorted icosahedron]"}, "shortest_distances_of_other_pairs_Å": {"Ca–La": 3.96}, "lowest_mixture_of_other_formulas": [{"formula": "La2Ni7", "space_group": "P6_3/mmc", "share_of_atoms": 0.429, "formation_energy_eV_per_atom": -0.257, "structure_is_from": "the Materials Project"}, {"formula": "LaNiIn", "space_group": "C2/m", "share_of_atoms": 0.333, "formation_energy_eV_per_atom": -0.543, "structure_is_from": "OQMD"}, {"formula": "CaIn", "space_group": "I4/mmm", "share_of_atoms": 0.191, "formation_energy_eV_per_atom": -0.586, "structure_is_from": "the Materials Project"}, {"formula": "CaLaIn", "space_group": "P6_3/mmc", "share_of_atoms": 0.048, "formation_energy_eV_per_atom": -0.569, "structure_is_from": "OQMD"}], "energy_above_that_mixture_meV_per_atom": 93}, "notes_on_the_results": {"notes": ["The formation energy is relative to fcc Ca, double hcp La, ferromagnetic fcc Ni and tetragonal In.", "No lower state came from starting with parallel or opposed spins."]}, "run_times": {"relaxation_and_ground_state": ["The learned potential PET-OMat, first guess at the structure, which DFT may not use (9 atoms): 12 s on 4 vCPUs (AMD EPYC).", "r²SCAN single point, 3 runs (9 atoms): from 17 s (60 k-points, spin-polarised) to 32 s (200 k-points, light settings) on 4 vCPUs (Intel Xeon), summing to 76 s.", "r²SCAN single point, 9 runs: from 7 s to 15 s (both of those: 9 atoms, 200 k-points, spin-polarised, light settings) on 16 vCPUs (AMD EPYC), summing to 1.8 min.", "r²SCAN relaxation (9 atoms, 225 k-points, 7 steps): 15 s on 16 vCPUs (AMD EPYC).", "r²SCAN single point with band energies (9 atoms, 240 k-points, bands at 347 k-points): 19 s on 16 vCPUs (AMD EPYC).", "Together these used 44 vCPU-minutes."]}}